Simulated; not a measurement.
{"formula": "Rb2LiNd(BO3)2", "space_group": "Pbcm", "property": "band gap under pressure", "method": {"name": "r²SCAN, from cells of slightly less and more volume with the shape and atoms relaxed, at 0 K", "program": "our DFT code", "known_error": "In our tests of r²SCAN on nine mostly stiff crystals without moments, the gap's dE/d ln V was on average 1.0 eV from the measured one and its dE/dP 7 meV per GPa, though a soft crystal's error per GPa can be many times that; none of those tests used our PAW files with 4f in the core."}, "notes": ["With 4f held in the core, the band edges are those of the other electrons, and the real crystal may have a 4f level between them.", "The remaining notes are on the crystal's structure and ground state.", "Nd is calculated as trivalent, with its 4f electrons held in the core, so their moment and levels are left out. Its PAW file is pslibrary's, regenerated with an added f projector that was set by agreement with VASP.", "The gap in r²SCAN is usually too narrow, but the 4f levels that are left out, above all Pr's and Tb's, can really lie inside a wide gap, and make the real one narrower still."], "caution": "Some of these results are doubtful; see the notes after them.", "structure": {"cell": {"a": 7.103, "b": 9.709, "c": 10.134}, "sites": [["Rb", "8e", 0.2205, 0.0841, 0.0563], ["Li", "4d", 0.0485, 0.3489, 0.25], ["Nd", "4d", 0.3623, 0.7368, 0.25], ["B", "4c", 0.8084, 0.25, 0], ["B", "4d", 0.3397, 0.439, 0.25], ["O", "4c", 0.6118, 0.25, 0], ["O", "4d", 0.1852, 0.5243, 0.25], ["O", "4d", 0.3124, 0.2978, 0.25], ["O", "4d", 0.4811, 0.9942, 0.25], ["O", "8e", 0.1006, 0.6952, 0.6069]], "relaxed_in": "r²SCAN", "starting_structure": "a measured one from the Crystallography Open Database"}, "values": {"gap_slope_with_pressure_meV_per_GPa": 89.0, "gap_slope_with_log_volume_eV": -5.15, "least_direct_gap_slope_with_log_volume_eV": -5.15, "hydrostatic_bulk_modulus_GPa": 57.9}, "ground_state": {"method": "r²SCAN", "program": "our DFT code", "energy_above_hull_meV_per_atom": 0, "band_gap_eV": 5.04, "magnetic_order_without_4f_moments": "none"}, "notes_on_the_results": {"notes": ["With 2% less and more volume (steps of 0.02 in ln V), and the shape and atoms relaxed, the pressure changes by +1.22 and −1.10 GPa, which is a bulk modulus of 57.9 GPa. Each 1% of volume changes a by 0.39%, b by 0.34% and c by 0.27%.", "The r²SCAN gap changes by +103 meV when squeezed and by −103 meV when stretched, so dE/d ln V is −5.15 eV and dE/dP is 89.0 meV per GPa.", "The gap stays direct, so the least direct gap has nearly the same slope.", "Its elastic constants didn't settle whether the structure is mechanically stable, and these results are for it with its symmetry kept."]}, "run_times": {"this_property": ["Our DFT code, r²SCAN relaxation in a fixed cell, 6 runs (48 atoms, 54 k-points): from 21 s (3 steps) to 89 s (5 steps) on 16 vCPUs, summing to 6.0 min.", "Our DFT code, r²SCAN single point with band energies, 3 runs (48 atoms, 16 k-points): from 11 s (bands at 19 k-points) to 34 s (bands at 48 k-points) on 16 vCPUs, summing to 67 s.", "Together these used 1.9 vCPU-hours."]}}